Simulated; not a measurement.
{"formula": "Rb3OI", "space_group": "P6_3/mmc", "property": "refractive index and optical absorption", "method": {"name": "r²SCAN+rVV10 by independent particles, moved to HSE06's gap, without excitons, local fields, phonons or spin–orbit coupling", "program": "dft", "known_error": "In our tests on 54 crystals with direct gaps over 1.2 eV, it missed the refractive index measured below the gap by 3% on average, while Abbe numbers were about a quarter too high, and absorption near the edge was often only half the measured."}, "notes": ["If p, d or f levels of I form a band edge, spin–orbit coupling mixes them, which can brighten a weak or forbidden transition, though not one that parity forbids, and can shrink the spread between polarisations.", "The onsets share the error of HSE06's gap. In our tests on 150 semiconductors to which it gave 1 to 4 eV, HSE06 missed the measured gap by 0.3 eV on average, and was up to about 1 eV too narrow in ionic ones."], "caution": "The crystal's structure or ground state is in some doubt; see the notes after the results.", "structure": {"cell": {"a": 7.791, "c": 19.531}, "sites": [["Rb", "6h", 0.4833, 0.9666, 0.25], ["Rb", "12k", 0.166, 0.332, 0.0812], ["O", "2a", 0, 0, 0], ["O", "4f", "1/3", "2/3", 0.1599], ["I", "2b", 0, 0, 0.25], ["I", "4f", "1/3", "2/3", 0.5854]], "relaxed_in": "r²SCAN+rVV10", "starting_structure": "a calculated one from the Materials Project"}, "values": {"refractive_index_at_long_wavelengths": 1.75, "electronic_permittivity": 3.06, "refractive_index_at_589_nm": 1.84, "birefringence_at_long_wavelengths": 0.009, "birefringence_at_589_nm": 0.001, "abbe_number": null, "onset_of_direct_absorption_at_1_per_μm_eV": 1.96, "onset_above_band_gap_eV": 0.09, "onset_of_direct_absorption_at_10_per_μm_eV": 4.3, "direct_absorption_at_589_nm_per_μm": 1.9, "efficiency_of_an_ideal_solar_cell_0.5_μm_thick_by_direct_absorption_percent": 20.6}, "ground_state": {"method": "r²SCAN+rVV10", "program": "dft", "energy_above_hull_meV_per_atom": 0, "magnetic_order": "none"}, "notes_on_the_results": {"notes": ["Every transition is moved up by 0.79 eV, which makes the least direct gap 1.87 eV, as in HSE06. That is also its band gap.", "The transition across r²SCAN+rVV10's least direct gap, at Γ, is weak: its Kane energy 2|p|²/m is 0.24 eV, as a mean over polarisations (0.00 across c and 0.72 along c). The first transition at that point whose mean Kane energy is 1 eV or more lies 2.80 eV higher.", "Some polarisation reaches 1 per μm at 1.90 eV, and at 1.98 eV all of them do, a spread of 0.08 eV. By axis, it is first reached at 1.98 eV across c and 1.90 eV along c.", "Up to 9 eV, the mean ε₂, smoothed by 0.1 eV, has peaks of 0.92 at 4.8 eV and 3.9 at 7.6 eV.", "Light of 589 nm lies above the direct gap, so the index there is the real part of a complex one, which we haven't tested and which can change fast with the wavelength. The mean index doesn't rise from 656 nm to 486, where it is 1.86 and 1.81, so it has no Abbe number.", "Sunlight (AM1.5G) offers 17.7 mA/cm² above the band gap of 1.87 eV, of which a film 500 nm thick on a mirror, with no reflection at its front, absorbs 14.3. With only the radiative loss of a perfect absorber with that gap, a film's efficiency would be 20.6%.", "The remaining notes are on the crystal's structure and ground state.", "At its size, the gap in r²SCAN+rVV10 is typically 20 to 40% too narrow, by our tests, and can be under half the real one."]}, "run_times": {"this_property": ["HSE06 single point with band energies (30 atoms, 9 k-points, bands at 4 k-points): 33 s on 32 vCPUs (AMD EPYC).", "r²SCAN+rVV10 single point with independent-particle optics (30 atoms, 32 k-points, 325 bands, k·p interpolation between the k-points): 56 s on 16 vCPUs (AMD EPYC).", "r²SCAN+rVV10 single point with independent-particle optics (30 atoms, 32 k-points, 1 k-point for the optics, 50 empty bands): 24 s on 16 vCPUs (AMD EPYC).", "Together these used 39 vCPU-minutes."]}}